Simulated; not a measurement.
{"formula": "C6H5ClN6", "space_group": "Pc", "property": "spin–orbit splittings at the band edges", "method": {"name": "r²SCAN with spin–orbit coupling", "program": "dft", "known_error": "In our tests on 11 semiconductors with no atom heavier than tellurium, r²SCAN's split-off energies were typically 5% under the measured ones (in Carrier and Wei, arXiv:cond-mat/0403409), while its gaps are usually too narrow, and its spin splittings have had only one test against measurement (Sakano et al., arXiv:1205.3005)."}, "notes": ["The bands, and so the gap, were made self-consistent with spin–orbit coupling, with no atom moved.", "Coordinates of k are in the reciprocal axes of the conventional cell.", "The remaining notes are on the crystal's structure and ground state.", "In a crystal of molecules, the gap in r²SCAN+rVV10 was typically 35 to 45% narrower than by G₀W₀ in our tests."], "caution": "The crystal's structure or ground state is in some doubt; see the notes after the results.", "structure": {"cell": {"a": 3.881, "b": 5.69, "c": 17.493, "beta": 91.25}, "sites": [["C", "2a", 0, 0.0752, 0], ["C", "2a", 0.1632, 0.1177, 0.1363], ["C", "2a", 0.2316, 0.1559, 0.261], ["C", "2a", 0.483, 0.1429, 0.7019], ["C", "2a", 0.7186, 0.4109, 0.9924], ["C", "2a", 0.8119, 0.2106, 0.9496], ["H", "2a", 0.1244, 0.0928, 0.4951], ["H", "2a", 0.568, 0.4385, 0.4744], ["H", "2a", 0.739, 0.4219, 0.6555], ["H", "2a", 0.7418, 0.1682, 0.8912], ["H", "2a", 0.7769, 0.3891, 0.7547], ["N", "2a", 0.0113, 0.1938, 0.0678], ["N", "2a", 0.0881, 0.2442, 0.1982], ["N", "2a", 0.3581, 0.0707, 0.6332], ["N", "2a", 0.421, 0.0321, 0.7695], ["N", "2a", 0.6823, 0.3307, 0.7041], ["N", "2a", 0.837, 0.4005, 0.0638], ["Cl", "2a", 0.1517, 0.6818, 0.8435]], "relaxed_in": "r²SCAN+rVV10", "starting_structure": "a measured one from the Crystallography Open Database"}, "values": {"r²SCAN_gap_without_the_coupling_eV": 3.26, "r²SCAN_gap_with_the_coupling_eV": 3.26, "valence_top_at": "zone-boundary point k = (0.5, 0, 0)", "conduction_bottom_at": "zone-boundary point k = (0, 0.5, 0)", "valence_spin_splitting_meV": 0, "valence_spin_splitting_coefficient_α_eV_Å": "under 0.05", "conduction_spin_splitting_meV": 0, "conduction_spin_splitting_coefficient_α_eV_Å": "under 0.05"}, "ground_state": {"method": "r²SCAN+rVV10", "program": "dft", "energy_above_hull_meV_per_atom": 253, "magnetic_order": "none"}, "notes_on_the_results": {"notes": ["Without the coupling, neither edge is a threefold level that lies clear of the other bands, so no split-off energy is given.", "Spins at the valence edge: the band's two branches lie within 1 meV of each other. Near the zone-boundary point k = (0.5, 0, 0) they have no splitting that is linear in k, or one with a coefficient under 0.05 eV Å.", "Spins at the conduction edge: the band's two branches lie within 1 meV of each other. Near the zone-boundary point k = (0, 0.5, 0) they have no splitting that is linear in k, or one with a coefficient under 0.05 eV Å.", "The remaining notes are on the crystal's structure and ground state.", "Its volume ends 6% smaller and its cell's a ends 10% shorter than in the measured structure from which it began. The calculation leaves out thermal and zero-point expansion."]}, "run_times": {"this_property": ["r²SCAN single point (36 atoms, 24 k-points): 14 s on 4 vCPUs (AMD EPYC).", "r²SCAN single point (36 atoms, 100 k-points): 21 s on 16 vCPUs (AMD EPYC).", "r²SCAN single point with band energies, 3 runs (36 atoms, 24 k-points): from 9 s (bands at 36 k-points) to 17 s (bands at 61 k-points) on 16 vCPUs, summing to 35 s.", "r²SCAN+SOC single point with band energies (36 atoms, 24 k-points, with a search for the band edges over many further k-points): 74 s on 16 vCPUs (AMD EPYC).", "Together these used 36 vCPU-minutes."]}}